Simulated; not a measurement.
{"series": "Knocking atoms off a rearranged form of fluorinated monoclinic HfO₂(-111), with F, then modified (O replaced by 2 F: 1 in the cell, or 0.8 per nm²), along the normal", "what_changes": "the kicked atoms", "about": "These values are gathered from the members' own records, and the series may have further members that aren't given here. A pair of members is compared in the methods that have both. The methods disagree on it if two put it in opposite orders, each by more than any stated margin, and it's otherwise too close to tell if one is within that margin. Signs are counted likewise. A percentage is null where the mean size is within the margin. Agreement between methods doesn't show that they're right.", "quantities": [{"quantity": "the least kick that takes it off, in eV", "methods_and_checks": ["Molecular dynamics in r²SCAN in VASP, on few k-points, with each threshold found to within 3%. Where surfaces are compared, each has one site, chosen for its few bonds to the host, and beside a foreign atom if any is. It needn't be the easiest site. A group's atoms all get the same velocity, and the threshold for a recoil of just one of them could be quite different. A sample was searched again in other functionals. Three thresholds in r²SCAN were checked against electron-beam damage. A threshold's largest part is the energy to free an atom, which was checked by 24 elements' cohesive energies, without zero-point or spin–orbit terms. In r²SCAN those are a mean of 0.36 eV (6%) off, and the differences between elements 0.51 eV (25%), of which 94% have the right sign. The three thresholds meet the marks that were set beforehand, and those differences miss theirs, of 20%. Neither check has a surface of this sort, so it's unchecked."], "members": [{"member": "HfF from atom 90, with 8 bonds to F, Hf and O", "note": "HfF₂O leaves. Its own record lists doubts.", "r²SCAN": 26.4}, {"member": "HfF from atom 99, with 7 bonds to F and O", "note": "HfF₄ leaves. After a weaker kick it comes back while moving fast sideways, and might then bounce off. Its own record lists doubts.", "r²SCAN": 8.09}, {"member": "HfF₃ from atom 94, with 3 bonds to F", "note": "Its own record lists doubts.", "r²SCAN": 9.31}, {"member": "HfF₅ from atom 99, with 7 bonds to F, Hf and O", "note": "HfF₄ leaves. Its own record lists doubts.", "r²SCAN": 10.1}]}, {"quantity": "the frozen removal energy, in eV", "methods_and_checks": ["In VASP, on few k-points. The energy to take the kicked atoms far away with every atom frozen, theirs and the slab's, as single points on the r²SCAN structure. The slab and the free atoms are each neutral, and each the lowest that a few starting spins led to. The other methods start from r²SCAN's electronic states, and only rVV10 has long-range dispersion. Nothing relaxes, so it's more than a desorption energy. It can't be measured."], "members": [{"member": "HfF from atom 90, with 8 bonds to F, Hf and O", "note": "Its own record lists doubts.", "r²SCAN": 21.17, "r²SCAN+rVV10": 21.64, "PBEsol": 20.87, "RPBE": 18.23, "HSE06": 20.97}, {"member": "HfF from atom 99, with 7 bonds to F and O", "note": "Its own record lists doubts.", "r²SCAN": 21.89, "r²SCAN+rVV10": 22.24, "PBEsol": 21.19, "RPBE": 19.17, "HSE06": 22.13}, {"member": "HfF₃ from atom 94, with 3 bonds to F", "note": "Its own record lists doubts.", "r²SCAN": 9.14, "r²SCAN+rVV10": 9.38, "PBEsol": 8.61, "RPBE": 7.72, "HSE06": 9.51}, {"member": "HfF₅ from atom 99, with 7 bonds to F, Hf and O", "note": "Its own record lists doubts.", "r²SCAN": 16.32, "r²SCAN+rVV10": 16.94, "PBEsol": 15.19, "RPBE": 12.77, "HSE06": 16.27}], "agreement": {"margin": 0.1, "all methods": {"on_each_member's_sign": {"agree": 4, "disagree": 0}, "on_each_pair's_order": {"agree": 6, "disagree": 0}}, "r²SCAN+rVV10 against r²SCAN": {"on_each_member's_sign": {"agree": 4, "disagree": 0}, "on_each_pair's_order": {"agree": 6, "disagree": 0}, "mean_difference": 0.42, "mean_absolute_difference_as_percent_of_the_mean_size": 2.5, "mean_absolute_difference_in_changes_between_members_as_percent_of_their_mean_size": 2.9}, "PBEsol against r²SCAN": {"on_each_member's_sign": {"agree": 4, "disagree": 0}, "on_each_pair's_order": {"agree": 6, "disagree": 0}, "mean_difference": -0.665, "mean_absolute_difference_as_percent_of_the_mean_size": 3.9, "mean_absolute_difference_in_changes_between_members_as_percent_of_their_mean_size": 6.2}, "RPBE against r²SCAN": {"on_each_member's_sign": {"agree": 4, "disagree": 0}, "on_each_pair's_order": {"agree": 6, "disagree": 0}, "mean_difference": -2.66, "mean_absolute_difference_as_percent_of_the_mean_size": 15.5, "mean_absolute_difference_in_changes_between_members_as_percent_of_their_mean_size": 15.3}, "HSE06 against r²SCAN": {"on_each_member's_sign": {"agree": 4, "disagree": 0}, "on_each_pair's_order": {"agree": 6, "disagree": 0}, "mean_difference": 0.09, "mean_absolute_difference_as_percent_of_the_mean_size": 1.3, "mean_absolute_difference_in_changes_between_members_as_percent_of_their_mean_size": 4.6}}}]}